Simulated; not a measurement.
{"formula": "Mg2C", "space_group": "Fm-3m", "property": "orbital make-up of the electronic states", "method": {"name": "r²SCAN, with Löwdin's projections of the states", "program": "our DFT code", "known_error": "In our tests on 61 crystals, our DFT code and VASP agreed within 0.05 eV on a centre and 1 point on a share nine times in ten, but another choice of orbitals often changes a share by 10 to 60% of itself, and typically moves a centre by 0.1 eV, or by 0.3 for an early metal's d and 0.7 for a metal's p."}, "notes": ["Our DFT code projects the states on free atoms' orbitals, made orthogonal by Löwdin's method, and our own script averages over energy, so counts and shares are approximate.", "A shell's centre is the mean energy of the middle 80% of its filled states, over all its element's atoms, and its marks are the means around their 10% and 90% points. Its count includes its share of the bonds, so a formally empty shell has one too.", "Energies are from the valence-band top, and states are counted down to −17 eV. A shell may have gaps between its marks, so its centre is a mean and needn't be a level. Weight in a distant band can pull a mark far out, and the centre too.", "The shares of the highest filled and the lowest empty state are means over any states that are degenerate with them. Those within 0.3 eV can differ, since a flatter band nearby can outweigh that state.", "The remaining notes are on the crystal's structure and ground state.", "The gap in r²SCAN is typically 20 to 30% too narrow, by our tests."], "caution": "Some of these results are doubtful; see the notes after them.", "structure": {"cell": {"a": 5.422}, "sites": [["Mg", "8c", 0.25, 0.25, 0.25], ["C", "4a", 0, 0, 0]], "relaxed_in": "r²SCAN", "starting_structure": "a calculated one from the Materials Cloud three-dimensional crystals database, as copied in the data set Massive Atomic Diversity"}, "values": {"filled_shells": {"C 2p": {"electrons_per_atom": 4.5, "centre_eV": -1.77, "lower_mark_eV": -3.9, "upper_mark_eV": -0.4}}, "shares_within_0.3_eV_of_the_valence_band_top_percent": {"C 2p": 93, "the rest": 7}, "shares_within_0.3_eV_of_the_conduction_band_bottom_percent": {"C 2p": 3, "the rest": 97}, "shares_of_the_highest_filled_state_percent": {"C 2p": 95, "the rest": 5}, "shares_of_the_lowest_empty_state_percent": {"the rest": 100}}, "ground_state": {"method": "r²SCAN", "program": "our DFT code", "energy_above_hull_meV_per_atom": 161, "magnetic_order": "none"}, "notes_on_the_results": {"notes": ["The rest of the states lies in shells that aren't named, such as most elements' outer s, or in no orbital, as between the atoms. At the conduction-band bottom it is so large that the named shells are a poor description. Most metals' empty p shells aren't projected on, so their neighbours' counts and shares take in part of that weight."]}, "run_times": {"this_property": ["Our DFT code, r²SCAN single point with density of states (3 atoms, 8×8×8 k-mesh, 18×18×18 k-mesh for the density of states): 3 s on 4 vCPUs (AMD EPYC)."]}}